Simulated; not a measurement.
{"formula": "In3AsSe6", "space_group": "P-1", "property": "Bader charges", "method": {"name": "r²SCAN+rVV10, with Bader's analysis of the density", "program": "our DFT code", "known_error": "In our tests on over 100 crystals, our DFT code's and VASP's mean charges of an element differed by 0.01 e in the median, and by about 0.3 e at most, in perchlorates, where our DFT code's match a calculation with all the electrons."}, "notes": ["Sites are numbered by element in the order of the structure's list, and are given only where an element's atoms differ by 0.05 e or more.", "A Bader charge is not an oxidation state: in a salt it's usually smaller, and in an alloy it also counts how the atoms share the space.", "Our own script averages the atoms' charges, and gives any maximum of the density on a bond between two like atoms of a non-metal or metalloid to those atoms."], "caution": "The crystal's structure or ground state is in some doubt; see the notes after the results.", "values": {"mean_charges_e": {"In": 1.19, "As": 0.61, "Se": -0.7}, "charges_of_unlike_sites_e": {"In1": 1.19, "In2": 1.13, "In3": 1.24, "Se1": -0.77, "Se2": -0.83, "Se3": -0.67, "Se4": -0.59, "Se5": -0.52, "Se6": -0.8}, "mean_basin_volumes_Å3": {"In": 18.6, "As": 18.8, "Se": 32.9}}, "structure": {"cell": {"a": 4.043, "b": 11.41, "c": 12.851, "alpha": 108.5, "beta": 92.4, "gamma": 102.27}, "sites": [["In", "2i", 0.0411, 0.1721, 0.1185], ["In", "2i", 0.2369, 0.6769, 0.2775], ["In", "2i", 0.347, 0.6409, 0.6429], ["As", "2i", 0.1261, 0.0899, 0.7663], ["Se", "2i", 0.0459, 0.192, 0.3383], ["Se", "2i", 0.2651, 0.5461, 0.4054], ["Se", "2i", 0.2572, 0.9506, 0.0939], ["Se", "2i", 0.2898, 0.3358, 0.8579], ["Se", "2i", 0.2704, 0.9144, 0.3806], ["Se", "2i", 0.3694, 0.6657, 0.8599]], "relaxed_in": "r²SCAN+rVV10", "starting_structure": "a calculated one from the Alexandria database"}, "ground_state": {"method": "r²SCAN+rVV10", "program": "our DFT code", "energy_above_hull_meV_per_atom": 35, "magnetic_order": "none"}, "notes_on_the_results": {"notes": ["The remaining notes are on the crystal's structure and ground state.", "The crystal's relaxation moved far from the starting structure.", "The crystal's strongest bonds, judged by their lengths, formed layers before its relaxation, and now form a three-dimensional network.", "At its size, the gap in r²SCAN+rVV10 is typically 20 to 40% too narrow, by our tests, and can be under half the real one."]}, "run_times": {"this_property": ["Our DFT code, r²SCAN+rVV10 single point with Bader charges (20 atoms, 90 k-points): 33 s on 16 vCPUs (AMD EPYC)."]}}